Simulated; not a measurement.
{"material": "amorphous Ge₂₇As₆Se₄₀Te₂₇", "family": "selector and phase-change alloys", "design": {"base": "Se", "second": "As", "second_percent": 6, "third": "Ge", "third_percent": 27, "fourth": "Te", "fourth_percent": 27}, "nominal_atomic_percent": {"As": 6.0, "Ge": 27.0, "Se": 40.0, "Te": 27.0}, "method": "One cell of this glass, which learned potentials quenched from the melt and DFT then relaxed. One cell's values scatter about the glass's. The melts were cooled under a load, which was chosen to bring six trial glasses near their measured densities. So fast a quench leaves more disorder than a real glass has, and the composition may really crystallise or unmix. VASP then calculated the cells in r²SCAN+rVV10 at one k-point, without spin. A cell counts as relaxed if no force is over 0.15 eV/Å. A learned potential proposes how the ions follow a strain or a field, and directions in which it slides are pinned. That can leave one cell's modulus a fifth too high. The moduli are Voigt's averages, an upper bound. Neighbours are counted within 0.4 Å of the sum of their covalent radii but not across four-membered rings, and their means are over the atoms. The mean bond length averages each kind of bond's median. The formation energy is from the elements' crystals and molecules, whose runs had their own cutoff and k-meshes, with no correction. The electrons' responses are plain r²SCAN's. The spectrum is of independent electrons on a finer mesh, with the empty bands raised by HSE06's shift. Tauc's line is fitted where α is 100,000 to 400,000 per cm. The index is at 1550 nm, from that spectrum alone. The index leaves out the defects' absorption, below the Tauc gap or under 0.25 eV in r²SCAN. A nearly gapless cell's index can be a fifth from the others'.", "check_against_measurements": {"summary": "Against measurements on chalcogenide films and glasses, this method's mean error, and its root-mean-square error in a change, were: density 3% low and 4% (32 cases, and 1 with no value); Young's modulus 14% low and 20% (32 cases); index 7% high and 11% (18 cases); dielectric constant κ 4% high and 24% (8 cases, and 2 with no value); Tauc gap 22% low and 29% (27 cases). Over amorphous materials of all sorts, they were 1% high and 2% for 50 bond lengths, and 1% high and 13% for 53 coordination numbers. Between like materials the Tauc gap did no better than predicting no change. There were too few cases to judge dielectric constant κ. No formation energy or thermal conductivity was compared.", "properties": {"density": {"bar": "met", "least_change_taken_as_resolved": "10%"}, "Young's modulus": {"bar": "missed, with an error in a change of 20%, against a bar of 13% and 44% for predicting no change", "least_change_taken_as_resolved": "22%"}, "refractive index": {"bar": "missed, with an error in a change of 11%, against a bar of 3.5% and 22% for predicting no change", "least_change_taken_as_resolved": "13%"}, "mean bond length": {"bar": "missed, with an error in a change of 2.7% among films, against a bar of 2% and 22% for predicting no change", "least_change_taken_as_resolved": "4%"}, "mean coordination number": {"bar": "missed, with an error in a change of 13% (15% among films), against a bar of 10% and 69% for predicting no change", "least_change_taken_as_resolved": "17%"}}, "failed": {"Tauc gap, between like materials": "an error in a change of 29%, against a bar of 9% and 24% for predicting no change"}}, "atoms_in_the_cell": {"As": 6, "Ge": 27, "Se": 40, "Te": 27}, "density_g_per_cm3": 4.633, "youngs_modulus_gpa": 14.918, "mean_coordination": 2.66, "mean_bond_length_angstrom": 2.502, "formation_energy_ev_per_atom": -0.086, "bulk_modulus_gpa": 12.156, "shear_modulus_gpa": 5.758, "failures": [], "structure_from_the_learned_potential": {"cubic_cell_side_angstrom": 14.686, "positions_angstrom": {"As": [[4.082, 5.089, 14.038], [14.669, 1.068, 3.736], [0.14, 14.055, 11.265], [7.553, 9.463, 12.707], [2.948, 9.613, 9.246], [7.116, 3.109, 9.511]], "Ge": [[9.709, 2.098, 1.378], [1.868, 14.343, 4.499], [0.095, 3.09, 11.915], [0.049, 3.083, 5.111], [0.395, 8.373, 1.762], [12.241, 10.202, 1.02], [6.956, 7.085, 13.19], [3.817, 12.879, 7.57], [5.155, 7.167, 5.274], [11.467, 12.15, 10.855], [11.045, 13.498, 0.903], [13.454, 12.683, 3.501], [0.267, 9.678, 12.506], [11.254, 4.374, 4.09], [5.679, 11.4, 0.425], [1.691, 5.341, 7.378], [1.953, 2.081, 14.318], [7.411, 9.232, 3.476], [9.662, 13.248, 7.88], [1.943, 6.338, 14.47], [1.104, 6.723, 10.755], [7.787, 5.825, 4.456], [2.308, 11.695, 10.36], [3.782, 13.812, 1.328], [8.091, 3.484, 12.995], [6.855, 0.546, 7.393], [14.055, 6.477, 4.856]], "Se": [[11.805, 6.677, 4.142], [9.234, 0.877, 7.481], [11.901, 13.013, 8.678], [1.831, 14.435, 0.103], [1.954, 11.492, 12.657], [2.444, 2.686, 12.034], [9.086, 3.916, 4.995], [14.612, 10.47, 0.698], [3.633, 11.444, 1.647], [9.696, 12.441, 5.674], [5.308, 10.249, 13.064], [0.323, 12.619, 9.347], [14.149, 6.195, 7.241], [5.08, 9.071, 3.841], [5.679, 6.505, 0.449], [7.665, 10.322, 1.351], [2.985, 10.67, 7.09], [7.127, 8.929, 10.39], [2.677, 7.906, 1.453], [13.344, 13.747, 1.364], [2.581, 5.273, 9.605], [9.329, 12.975, 11.552], [11.413, 3.753, 1.784], [6.217, 0.898, 9.648], [1.731, 3.056, 6.794], [1.119, 12.167, 3.79], [10.825, 11.493, 14.301], [8.594, 7.227, 2.757], [14.314, 2.651, 14.225], [4.024, 13.255, 9.911], [2.271, 14.545, 6.834], [13.038, 12.968, 12.458], [5.548, 5.219, 3.937], [13.965, 5.37, 11.492], [3.919, 0.251, 3.423], [7.573, 2.742, 0.507], [10.62, 0.755, 14.305], [2.25, 7.866, 12.525], [12.426, 3.236, 5.843], [0.542, 4.844, 3.612]], "Te": [[6.205, 12.869, 6.5], [12.852, 14.539, 5.164], [0.164, 8.854, 4.316], [2.762, 7.342, 6.145], [8.562, 9.9, 5.866], [11.003, 9.447, 8.075], [0.379, 8.971, 9.547], [9.038, 0.974, 3.614], [7.963, 12.178, 9.538], [13.702, 1.524, 10.131], [13.877, 6.532, 0.344], [5.869, 6.612, 10.861], [3.633, 3.27, 1.221], [11.434, 9.516, 10.867], [5.173, 4.126, 7.853], [9.229, 5.772, 13.375], [7.419, 7.18, 6.694], [11.733, 10.736, 3.517], [6.057, 13.97, 0.121], [10.681, 6.746, 7.657], [5.768, 3.598, 11.752], [11.34, 7.944, 0.29], [9.027, 13.187, 2.473], [11.212, 3.933, 10.466], [9.669, 6.236, 10.265], [9.427, 1.998, 11.263], [5.877, 2.392, 5.859]]}}, "structure_relaxed_by_dft": {"cubic_cell_side_angstrom": 14.783, "positions_angstrom": {"As": [[4.132, 5.042, 14.128], [0.013, 1.073, 3.827], [0.126, 14.15, 11.345], [7.573, 9.514, 12.896], [2.946, 9.672, 9.335], [7.097, 3.17, 9.513]], "Ge": [[9.774, 2.116, 1.359], [1.894, 14.428, 4.566], [0.177, 3.077, 11.936], [0.005, 3.1, 5.171], [0.401, 8.372, 1.712], [12.362, 10.33, 1.053], [7.011, 7.105, 13.304], [3.833, 12.946, 7.671], [5.22, 7.19, 5.328], [11.518, 12.257, 10.9], [11.039, 13.611, 0.915], [13.531, 12.838, 3.536], [0.305, 9.627, 12.61], [11.354, 4.378, 4.037], [5.687, 11.474, 0.49], [1.7, 5.409, 7.418], [1.975, 2.046, 14.398], [7.423, 9.353, 3.579], [9.675, 13.367, 7.954], [1.954, 6.283, 14.509], [1.183, 6.738, 10.81], [7.899, 5.885, 4.447], [2.301, 11.761, 10.446], [3.737, 13.894, 1.36], [8.158, 3.572, 13.095], [6.852, 0.555, 7.42], [14.148, 6.462, 4.853]], "Se": [[11.917, 6.682, 4.097], [9.233, 0.886, 7.465], [11.923, 13.194, 8.745], [1.795, 14.514, 0.115], [1.939, 11.508, 12.736], [2.518, 2.674, 12.122], [9.183, 3.94, 4.926], [14.743, 10.538, 0.72], [3.633, 11.527, 1.7], [9.692, 12.488, 5.769], [5.309, 10.251, 13.272], [0.33, 12.696, 9.431], [14.25, 6.242, 7.266], [5.078, 9.094, 3.893], [5.78, 6.418, 0.464], [7.701, 10.448, 1.43], [3.008, 10.736, 7.175], [7.258, 9.033, 10.58], [2.676, 7.866, 1.406], [13.315, 13.983, 1.457], [2.642, 5.296, 9.636], [9.386, 13.01, 11.645], [11.545, 3.713, 1.746], [6.188, 0.945, 9.665], [1.67, 3.11, 6.873], [1.119, 12.294, 3.766], [10.927, 11.586, 14.407], [8.635, 7.367, 2.779], [14.418, 2.56, 14.209], [4.018, 13.337, 10.011], [2.354, 14.651, 6.898], [13.081, 13.107, 12.51], [5.65, 5.271, 3.944], [14.156, 5.377, 11.605], [3.929, 0.239, 3.448], [7.643, 2.839, 0.514], [10.633, 0.758, 14.365], [2.342, 7.868, 12.573], [12.486, 3.307, 5.863], [0.513, 4.799, 3.599]], "Te": [[6.218, 12.924, 6.593], [12.979, 14.653, 5.265], [0.129, 8.838, 4.267], [2.76, 7.312, 5.99], [8.633, 9.962, 6.015], [11.086, 9.534, 8.019], [0.361, 9.001, 9.661], [9.181, 1.008, 3.621], [8.033, 12.24, 9.615], [13.834, 1.509, 10.17], [13.925, 6.625, 0.232], [5.96, 6.67, 10.959], [3.585, 3.268, 1.247], [11.519, 9.624, 10.837], [5.106, 4.134, 7.864], [9.362, 5.858, 13.421], [7.528, 7.187, 6.726], [11.865, 10.876, 3.546], [5.993, 14.052, 0.111], [10.737, 6.807, 7.685], [5.821, 3.725, 11.805], [11.422, 8.043, 0.501], [9.013, 13.307, 2.461], [11.342, 3.958, 10.646], [9.896, 6.318, 10.389], [9.412, 2.098, 11.278], [5.998, 2.465, 5.884]]}}, "run_times": ["melt and quench on a learned NEP in LAMMPS, and an anneal on PET-MAD-S 1.6, 6 runs (100 atoms): 1,084 to 1,138 s each on 4 vCPUs (AMD EPYC).", "r²SCAN+rVV10 relaxation in VASP, 6 runs (100 atoms): 675 to 2,624 s each on 16 vCPUs (AMD EPYC).", "r²SCAN response to a field in VASP, 3 runs (100 atoms): 2,309 to 3,761 s each on 16 vCPUs (AMD EPYC).", "r²SCAN+rVV10 force constants in VASP, 3 runs (100 atoms): 563 to 852 s each on 16 vCPUs (AMD EPYC).", "r²SCAN+rVV10 elastic constants in VASP, 6 runs (100 atoms): 961 to 1,657 s each on 16 vCPUs (AMD EPYC, Intel Xeon).", "HSE06 levels in VASP, 4 runs (100 atoms): 180 to 243 s each on 16 vCPUs (AMD EPYC).", "r²SCAN optical spectrum in VASP, 4 runs (100 atoms): 615 to 1,044 s each on 16 vCPUs (AMD EPYC).", "r²SCAN response to a field in VASP, with no result: 7,709 s on 16 vCPUs (AMD EPYC)."]}